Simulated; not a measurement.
{"formula": "TlBiCo2Cl8", "space_group": "R-3", "property": "refractive index and optical absorption", "method": {"name": "r²SCAN+U+rVV10 by independent particles, moved to HSE06's gap, without excitons, local fields, phonons or spin–orbit coupling", "program": "dft", "known_error": "We have no test on magnets, and in our tests on 54 other crystals with direct gaps over 1.2 eV, it missed the refractive index measured below the gap by 3% on average."}, "notes": ["In a magnet one shift for all transitions is crude, and those within an ion's own shell, which colour many such crystals, are missing. If p, d or f levels of Tl and Bi form a band edge, spin–orbit coupling mixes them, which can brighten a weak or forbidden transition, though not one that parity forbids.", "Spin–orbit coupling, which is left out, narrows the band gap by an estimated 0.59 eV, and may move the onsets by as much.", "The onsets share the error of HSE06's gap. In our tests on 44 magnetic insulators of 3d metals, HSE06 missed the measured gap, mostly an edge of absorption, by 0.7 eV on average, and was usually too wide.", "Coordinates of k are in the reciprocal axes of the conventional cell.", "The remaining notes are on the crystal's structure and ground state.", "In our tests on five chlorides and bromides, the gap in r²SCAN with a U was up to 1.5 eV too narrow.", "With spin–orbit coupling a gap in r²SCAN+U+rVV10 is usually too narrow, so it needn't be nearer the real one than the gap without.", "r²SCAN+U+rVV10 can choose the wrong magnetic order, or give one to a crystal that really has none."], "values": {"refractive_index_at_long_wavelengths": 1.97, "electronic_permittivity": 3.88, "refractive_index_at_589_nm": 2.03, "refractive_index_at_589_nm_by_polarisation": {"across c": 2.02, "along c": 2.05}, "birefringence_at_long_wavelengths": 0.02, "birefringence_at_589_nm": 0.025, "abbe_number": 21, "onset_of_direct_absorption_at_1_per_μm_eV": 4.01, "onset_above_band_gap_eV": 0.05, "onset_of_direct_absorption_at_10_per_μm_eV": 4.2, "direct_absorption_at_589_nm_per_μm": 0, "efficiency_of_an_ideal_solar_cell_0.5_μm_thick_by_direct_absorption_percent": 0.0}, "structure": {"cell": {"a": 6.35, "c": 27.091}, "sites": [["Tl", "3a", 0, 0, 0], ["Bi", "3b", 0, 0, 0.5], ["Co", "6c", 0, 0, 0.2534], ["Cl", "6c", 0, 0, 0.3346], ["Cl", "18f", 0.0184, 0.3585, 0.558]], "relaxed_in": "r²SCAN+U+rVV10 (U = 2.3 eV on Co)", "starting_structure": "a calculated one from the Alexandria database"}, "ground_state": {"method": "r²SCAN+U+rVV10", "program": "dft", "energy_above_hull_meV_per_atom": 73, "magnetic_order": "antiferromagnetic"}, "notes_on_the_results": {"notes": ["Every transition is moved up by 0.93 eV, which makes the least direct gap 4.00 eV, as in HSE06. The band gap in HSE06 is 3.96 eV, and without phonons nothing is absorbed between the two.", "The transition across r²SCAN+U+rVV10's least direct gap, at a point near k = (0.3, 0.33, 0.37), is forbidden or nearly so: its Kane energy 2|p|²/m is under 0.01 eV. The first transition at that point whose mean Kane energy is 1 eV or more lies 2.65 eV higher.", "The polarisations' onsets lie close together: their spread, from where one reaches 1 per μm to where all do, is 0.04 eV.", "Up to 11 eV, the mean ε₂, smoothed by 0.1 eV, has peaks of 5.4 at 6.3 eV and 5.6 at 6.7 eV."]}, "run_times": {"this_property": ["HSE06 single point with band energies (12 atoms, 25 k-points, bands at 6 k-points, spin-polarised): 80 s on 16 vCPUs (Intel Xeon).", "r²SCAN+U+rVV10 single point with independent-particle optics (12 atoms, 196 k-points, 127 bands, k·p interpolation between the k-points, spin-polarised): 85 s on 16 vCPUs (Intel Xeon).", "r²SCAN+U+rVV10 single point with independent-particle optics (12 atoms, 196 k-points, 1 k-point for the optics, 35 empty bands, spin-polarised): 81 s on 16 vCPUs (Intel Xeon).", "Together these used 66 vCPU-minutes."]}}